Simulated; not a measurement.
{"formula": "Ba2MnO3F", "space_group": "P4/nmm", "property": "band gap", "method": {"name": "HSE06, without phonons or spin–orbit coupling", "program": "dft", "known_error": "In our tests on 44 magnetic insulators of 3d metals, HSE06 missed the measured gap, mostly an edge of absorption, by 0.7 eV on average, and was usually too wide."}, "notes": ["The least direct gap is taken within one spin.", "HSE06's band edges were sought on its k-mesh, at points where the ground state's bands lie at or near their edges, and where its own levels pointed to a narrower gap. So a place that symmetry doesn't fix is usually taken from those bands, and is only rough.", "HSE06 can hold up moments and open a false gap in a compound that is really a metal, as many with one d electron or a mixed valence are.", "Coordinates of k are in the reciprocal axes of the conventional cell.", "The remaining notes are on the crystal's structure and ground state.", "r²SCAN+U can choose the wrong magnetic order, or give one to a crystal that really has none."], "caution": "The crystal's structure or ground state is in some doubt; see the notes after the results.", "structure": {"origin_choice": 2, "cell": {"a": 3.929, "c": 14.29}, "sites": [["Ba", "2c", 0.25, 0.25, 0.1013], ["Ba", "2c", 0.25, 0.25, 0.3777], ["Mn", "2c", 0.25, 0.25, 0.77], ["O", "2c", 0.25, 0.25, 0.9109], ["O", "4f", 0.75, 0.25, 0.2507], ["F", "2c", 0.25, 0.25, 0.5705]], "relaxed_in": "r²SCAN+U (U = 1.7 eV on Mn)", "starting_structure": "a calculated one from the Open Quantum Materials Database"}, "values": {"band_gap_eV": 0.61, "gap_type": "indirect", "valence_top_at": "near k = (0.18, 0.18, 0.43)", "conduction_bottom_at": "Γ", "least_direct_gap_eV": 0.8, "least_direct_gap_at": "Γ", "sizes_of_the_largest_moments_within_atomic_spheres_μB": {"Mn": 3.33, "O": 0.14}}, "ground_state": {"method": "r²SCAN+U", "program": "dft", "energy_above_hull_meV_per_atom": 22, "band_gap_eV": 0.0, "magnetic_order": "ferromagnetic", "kind_of_order_is_decided_in_this_method": false}, "notes_on_the_results": {"notes": ["Both edges belong to the majority spin.", "The structure was relaxed as a metal's, since r²SCAN+U leaves it no gap.", "The remaining notes are on the crystal's structure and ground state.", "The magnetic order is undecided, since the lowest states are too close to rank with confidence.", "The Mn ions lie on a symmetry axis and, by a rough count from the net moment, may have their d level partly filled, and no run started from a Jahn–Teller distortion that alternates from ion to ion. So r²SCAN+U could have missed a gap that needs such a distortion, or an order of the orbitals or charges.", "The crystal comes out as a metal with its U, which suits insulators: a U favours moments, and an order of charges or orbitals that would open a gap can be missed."]}, "run_times": {"this_property": ["HSE06 single point with band energies, 3 runs (14 atoms, 98 k-points, bands at 5 k-points, spin-polarised): 46 to 53 s each on 16 vCPUs (AMD EPYC), summing to 2.4 min.", "PBEsol+U single point, 2 runs (14 atoms, 16 k-points, spin-polarised): 8 to 10 s each on 4 vCPUs (AMD EPYC).", "PBEsol+U search for the lowest filling of the orbitals (14 atoms, 16 k-points, spin-polarised, light settings): 25 s on 4 vCPUs (AMD EPYC).", "Together these used 42 vCPU-minutes."]}}